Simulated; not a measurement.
{"formula": "Zr5NiSb3", "space_group": "P6_3/mcm", "property": "plasma frequency and Fermi velocity", "method": {"name": "r²SCAN", "program": "The DFT code and BoltzTraP2 26.3.1", "known_error": "In our tests on 28 metals, its plasma frequencies missed the measured ones by 13% in the median and were mostly too high, most of all in the magnets Fe and FeSn, at 1.7 and 2.6 times the measured."}, "notes": ["BoltzTraP2 interpolated the bands from 324 irreducible k-points. The sums over the Fermi surface are at 300 K, without spin–orbit coupling. The plasma frequency is Drude's, unscreened. All electrons are taken to have one mean free path λ, which isn't calculated. Correlations that make electrons heavier are left out."], "values": {"plasma_frequency_eV": 3.09, "rms_fermi_velocity_1e5_m_per_s": 3.23, "resistivity_times_mean_free_path_1e-16_ohm_m2": 18.6, "lowest_plasma_frequency_eV": 2.21, "highest_plasma_frequency_eV": 4.34, "resistivity_times_mean_free_path_along_best_axis_1e-16_ohm_m2": 9.99, "resistivity_times_mean_free_path_along_worst_axis_1e-16_ohm_m2": 32.9}, "structure": {"cell": {"a": 8.613, "c": 5.785}, "sites": [["Zr", "4d", "1/3", "2/3", 0], ["Zr", "6g", 0.2553, 0, 0.25], ["Ni", "2b", 0, 0, 0], ["Sb", "6g", 0.6115, 0, 0.25]], "relaxed_in": "r²SCAN", "starting_structure": "a calculated one from the Materials Project"}, "ground_state": {"method": "r²SCAN", "program": "dft", "energy_above_hull_meV_per_atom": 0, "magnetic_order": "none"}, "notes_on_the_results": {"notes": ["The plasma frequency is 2.21 eV in the ab plane and 4.34 along c, with a root mean square of 3.09.", "The resistivity times λ is 32.9 × 10⁻¹⁶ Ω m² in the ab plane and 9.99 along c, with a harmonic mean of 18.6."]}, "run_times": {"this_property": ["r²SCAN single point with band energies, 7 runs (18 atoms, 175 k-points): from 10 s (bands at 35 k-points) to 36 s (bands at 320 k-points) on 16 vCPUs (AMD EPYC), summing to 3.0 min.", "BoltzTraP2, band interpolation and Boltzmann transport, 4 runs (18 atoms, 10 bands): from 2 s (35 irreducible k-points) to 4 s (324 irreducible k-points) on 4 vCPUs (AMD EPYC), summing to 12 s.", "Together these used 48 vCPU-minutes."]}}